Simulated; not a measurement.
{"formula": "YSbTe", "space_group": "P4/nmm", "property": "band gap", "method": {"name": "HSE06, without phonons or spin–orbit coupling, but for the values that name the coupling", "program": "dft", "known_error": "In our tests HSE06 closed several narrow gaps, of up to 0.3 eV, and an optical one of 0.75 eV. A zero can also be false where the real crystal has a lower symmetry."}, "notes": ["The calculation keeps the crystal's symmetry, so it could miss a gap that needs orbitals or charges to order, or atoms to pair."], "structure": {"origin_choice": 2, "cell": {"a": 4.249, "c": 9.282}, "sites": [["Y", "2c", 0.25, 0.25, 0.2767], ["Sb", "2a", 0.75, 0.25, 0], ["Te", "2c", 0.25, 0.25, 0.6234]], "relaxed_in": "r²SCAN+rVV10", "starting_structure": "a calculated one from the Alexandria database"}, "values": {"band_gap_eV": 0.0, "band_gap_with_spin_orbit_eV": 0.0}, "ground_state": {"method": "r²SCAN+rVV10", "program": "dft", "energy_above_hull_meV_per_atom": 0, "band_gap_eV": 0.0, "band_gap_with_spin_orbit_eV": 0.0, "magnetic_order": "none"}, "notes_on_the_results": {"notes": ["The valence and conduction bands overlap, by at least 0.33 eV.", "When HSE06 is made self-consistent with spin–orbit coupling, any gap is still under 0.05 eV.", "The remaining notes are on the crystal's structure and ground state.", "Spin–orbit coupling takes the ground state's density of states at the Fermi level from 0.17 to 0.13 per eV per atom."]}, "run_times": {"this_property": ["HSE06 single point with band energies (6 atoms, 147 k-points, bands at 11 k-points): 22 s on 16 vCPUs (AMD EPYC).", "HSE06+SOC single point with band energies (6 atoms, 147 k-points, bands at 4 k-points): 3.1 min on 16 vCPUs (AMD EPYC).", "Together these used 55 vCPU-minutes."]}}